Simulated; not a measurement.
{"formula": "SnS2", "space_group": "P-3m1", "property": "the electronic and static permittivities, Born charges and optical vibrations at Γ", "method": {"name": "the dielectric response, starting from the crystal as relaxed in r²SCAN+rVV10", "program": "our DFT code", "run_in": "r²SCAN+rVV10", "as_run": ["Our DFT code calculated the response to a field by perturbation theory in r²SCAN, and the vibrations at Γ from displacements in r²SCAN+rVV10, for the relaxed crystal."], "by_quantity": ["birefringence: r²SCAN, of the electrons alone, at long wavelengths; in size", "electronic permittivity: r²SCAN", "refractive index: r²SCAN, of the electrons alone, at long wavelengths"], "in_general": "Perturbation theory gives the electronic permittivity and, except in most magnets, the Born charges. Where it can't take the ground state's functional, another stands in. Harmonic vibrations give the ions' part. Against measurements, r²SCAN's electronic permittivity was typically 5% off (HSE06's 2%), at worst 31% high or 66% low, and the top frequency 3%. Across 120 crystals, r²SCAN's static permittivity was typically 4% off below 20, and 21% above. Our DFT code gives the electrons' response and force constants. A repeat uses VASP. Our own scripts take slopes where runs give only forces or Berry phases, impose symmetry and sum rules, find the modes, and apply Gonze and Lee's formulas."}, "notes": ["Our DFT code calculated the response to a field by perturbation theory in r²SCAN, and the vibrations at Γ from displacements in r²SCAN+rVV10, for the relaxed crystal."], "values": {"electronic_permittivity": "6.72 (in r²SCAN)", "static_permittivity": 13.1, "refractive_index": "2.593 (in r²SCAN)", "birefringence": "0.462 (in r²SCAN)", "lowest_optical_vibration_at_Γ_in_cm⁻¹": 208, "highest_vibration_at_Γ_without_the_longitudinal_shift_in_cm⁻¹": 344, "highest_vibration_at_Γ_with_the_longitudinal_shift_in_cm⁻¹": 359}, "structure": {"cell": {"a": 3.661, "c": 5.965}, "sites": [["Sn", "1a", 0, 0, 0], ["S", "2d", "1/3", "2/3", 0.2455]], "relaxed_in": "r²SCAN+rVV10", "starting_structure": "a measured one from the Crystallography Open Database"}, "notes_on_the_results": {"notes": ["Electronic permittivity ε∞, with the ions held: 7.49 in the plane of a and b and 5.18 along c, with a mean of 6.72. Well below the gap and above the vibrations, the mean gives a refractive index of 2.593, and the birefringence is 0.462, with the lower index for a field along c.", "Born charges in e, as means over directions: Sn +3.86 (principal values +1.79, +4.89 and +4.89), S −1.93 (principal values −2.45, −2.45 and −0.90).", "Static permittivity, with the ions free and the cell held: 16.9 in the plane of a and b and 5.64 along c, with a mean of 13.1. Of the 6.43 that the ions add to the mean, 6.27 comes from the vibration at 208 cm⁻¹ (kinetic energy 65% S and 35% Sn). The polar vibrations' mean frequency, weighted by what each adds and taken over inverse squares, is 210 cm⁻¹.", "Optical vibrations at Γ, without the longitudinal shift, in cm⁻¹: 208* (×2), 210 (×2), 318, 344*. Those marked * are infrared-active. The lowest one's kinetic energy is 65% S and 35% Sn, and the highest one's 65% S and 35% Sn. With the field that a long polar wave brings, the highest frequency in any direction is 359 cm⁻¹."]}, "run_times": {"this_calculation": ["Our DFT code, r²SCAN+rVV10 finite-difference Γ-point phonons with their ground state (3 atoms, 243 k-points): 26 s on 4 vCPUs (Intel Xeon).", "Our DFT code, r²SCAN DFPT permittivity and Born charges with their ground state (3 atoms, 243 k-points, 400-point k-mesh for the field's response in a reduced basis): 28 s on 4 vCPUs (AMD EPYC 9R45).", "Together these used 3.6 vCPU-minutes."]}}